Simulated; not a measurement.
{"formula": "Na2CN2", "space_group": "C2/m", "property": "band gap", "method": {"name": "HSE06, without phonons or spin–orbit coupling, but for the values that name the coupling", "program": "our DFT code"}, "notes": ["Coordinates of k are in the reciprocal axes of the conventional cell."], "caution": "The crystal's structure or ground state is in some doubt; see the notes after the results.", "structure": {"cell": {"a": 5.016, "b": 4.953, "c": 5.439, "beta": 108.99}, "sites": [["Na", "4i", 0.3224, 0, 0.693], ["C", "2a", 0, 0, 0], ["N", "4i", 0.1625, 0, 0.2259]], "relaxed_in": "r²SCAN", "starting_structure": "a calculated one from the Materials Project"}, "values": {"band_gap_eV": 4.52, "gap_type": "indirect", "valence_top_at": "zone-boundary point k = (0, 0, 0.5)", "conduction_bottom_at": "Γ", "least_direct_gap_eV": 4.72, "least_direct_gap_at": "Γ", "band_gap_with_spin_orbit_eV": 4.52}, "ground_state": {"method": "r²SCAN", "program": "our DFT code", "energy_above_hull_meV_per_atom": 0, "band_gap_eV": 3.75, "magnetic_order": "none"}, "notes_on_the_results": {"notes": ["Spin–orbit coupling doesn't change the gap in r²SCAN on this structure, and so is taken not to change HSE06's.", "The remaining notes are on the crystal's structure and ground state.", "Only estimates put some other structures of this formula higher, so one may still be lower. They rest partly on a stored DFT result in ABINIT's r²SCAN, shifted by a fit to the scale of our DFT code's r²SCAN, and partly on a structure that a learned potential relaxed, and DFT didn't."], "on_the_method": {"known_error": "In our tests on crystals other than halides to which it gave 4 to 6 eV, HSE06 missed 14 measured band gaps by 0.4 eV on average, nearly always too narrow, and 28 edges of absorption by as much, either way."}}, "run_times": {"this_property": ["Our DFT code, HSE06 single point with band energies (5 atoms, 96 k-points, bands at 3 k-points): 8 s on 16 vCPUs (AMD EPYC).", "Our DFT code, r²SCAN+SOC single point with band energies (5 atoms, 144 k-points, with a search for the band edges over many further k-points): 6 s on 16 vCPUs (AMD EPYC).", "Together these used 3.7 vCPU-minutes.", "Of these, the runs added for a study of the band edges with spin–orbit coupling (methods run: r²SCAN+SOC) used 96 vCPU-seconds.", "A calculation may also rest on runs that weren't added for it."]}}